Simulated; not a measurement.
{"formula": "La2Zn7Sn", "space_group": "P-4m2", "property": "electric field gradients and quadrupole couplings", "method": {"name": "r²SCAN", "program": "dft", "known_error": "In our tests on 74 crystals, 83 quadrupole couplings of various elements lay typically 10% from the measured ones, and within 25% four times in five, though small ones can be far off."}, "notes": ["The gradients are for atoms at rest. Vzz is the tensor's principal value of largest size. A coupling is the size of eQVzz/h, for the isotope's tabulated quadrupole moment Q (Stone, IAEA, INDC(NDS)-0833, 2021). A site's number counts its element's sites in the structure's order.", "Spin–orbit coupling is left out, which can move the gradients at and beside Sn. In our tests it moved some heavy elements' by next to nothing, and Bi's in Bi₂Se₃ by over half."], "values": {"sites": {"La": {"Vzz_1e21_V_per_m2": 6.37, "asymmetry": 0.68, "Vzz_axis": "along c", "isotope": "139La", "quadrupole_coupling_size_MHz": 31.7, "highest_NQR_line_MHz": 6.47}, "Zn1": {"Vzz_1e21_V_per_m2": -2.91, "asymmetry": 0.0, "isotope": "67Zn", "quadrupole_coupling_size_MHz": 8.59, "highest_NQR_line_MHz": 2.58}, "Zn2": {"Vzz_1e21_V_per_m2": -1.82, "asymmetry": 0.0, "isotope": "67Zn", "quadrupole_coupling_size_MHz": 5.37, "highest_NQR_line_MHz": 1.61}, "Zn3": {"Vzz_1e21_V_per_m2": -4.5, "asymmetry": 0.0, "isotope": "67Zn", "quadrupole_coupling_size_MHz": 13.3, "highest_NQR_line_MHz": 3.98}, "Zn4": {"Vzz_1e21_V_per_m2": 0.86, "asymmetry": 0.37, "isotope": "67Zn", "quadrupole_coupling_size_MHz": 2.53, "highest_NQR_line_MHz": 0.74}, "Zn5": {"Vzz_1e21_V_per_m2": 0.63, "asymmetry": 0.4, "isotope": "67Zn", "quadrupole_coupling_size_MHz": 1.85, "highest_NQR_line_MHz": 0.538}, "Sn": {"Vzz_1e21_V_per_m2": -12.0, "asymmetry": 0.0}}}, "structure": {"cell": {"a": 4.354, "c": 10.629}, "sites": [["La", "2g", 0, 0.5, 0.2388], ["Zn", "1a", 0, 0, 0], ["Zn", "1b", 0.5, 0.5, 0], ["Zn", "1c", 0.5, 0.5, 0.5], ["Zn", "2g", 0, 0.5, 0.6477], ["Zn", "2g", 0, 0.5, 0.878], ["Sn", "1d", 0, 0, 0.5]], "relaxed_in": "r²SCAN", "starting_structure": "a calculated one from the Alexandria database"}, "ground_state": {"method": "r²SCAN", "program": "dft", "energy_above_hull_meV_per_atom": 40, "magnetic_order": "none"}, "notes_on_the_results": {"notes": ["At Zn1, Zn2, Zn3, Zn4, Zn5 and Sn, a coarser mesh of k-points may change the gradient by up to a quarter, or by 0.04 × 10²¹ V/m² where it is small."]}, "run_times": {"this_property": ["r²SCAN single point with electric field gradients, 2 runs (10 atoms): 18 s (968 k-points) and 29 s (1,960 k-points) on 16 vCPUs (AMD EPYC)."]}}